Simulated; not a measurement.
{"formula": "Ag5Au", "space_group": "P4/mmm", "property": "electric field gradients and quadrupole couplings", "method": {"name": "r²SCAN", "program": "dft", "known_error": "These runs use's own PAW data, which differ from the ground state's."}, "notes": ["The gradients are for atoms at rest. Vzz is the tensor's principal value of largest size. A coupling is the size of eQVzz/h, for the isotope's tabulated quadrupole moment Q (Stone, IAEA, INDC(NDS)-0833, 2021). A site's number counts its element's sites in the structure's order.", "Spin–orbit coupling is left out, which can move the gradients at and beside Au. In our tests it moved some heavy elements' by next to nothing, and Bi's in Bi₂Se₃ by over half."], "caution": "Some of these results are doubtful; see the notes after them.", "values": {"sites": {"Ag1": {"Vzz_1e21_V_per_m2": -0.01}, "Ag2": {"Vzz_1e21_V_per_m2": -1.28, "asymmetry": 0.0}, "Ag3": {"Vzz_1e21_V_per_m2": null}, "Au": {"Vzz_1e21_V_per_m2": 4.83, "asymmetry": 0.0, "Vzz_axis": "along c", "isotope": "197Au", "quadrupole_coupling_size_MHz": 63.8, "highest_NQR_line_MHz": 31.9}}}, "structure": {"cell": {"a": 2.897, "c": 12.383}, "sites": [["Ag", "1a", 0, 0, 0], ["Ag", "2g", 0, 0, 0.3326], ["Ag", "2h", 0.5, 0.5, 0.1664], ["Au", "1d", 0.5, 0.5, 0.5]], "relaxed_in": "r²SCAN", "starting_structure": "a calculated one from the Alexandria database"}, "ground_state": {"method": "r²SCAN", "program": "dft", "energy_above_hull_meV_per_atom": 15, "magnetic_order": "none"}, "notes_on_the_results": {"notes": ["In 10²¹ V/m², Vzz comes out as +0.1 (asymmetry 0.00) at Ag3. That isn't given as a value, since it changes much with the k-points.", "At Au, a coarser mesh of k-points changes the gradient by 8%.", "By Löwdin's projections in the DFT code, Au's d orbitals hold 9.80 electrons, and dxy + dx²−y² − (dxz + dyz)/2 − dz² is −0.01, with z along the axis of Vzz. These counts move charge from anions to cations, so they compare only between sites with like neighbours, and to about 0.03 electron. A positive imbalance makes Vzz more positive, but uneven p orbitals, which aren't counted, often outweigh it.", "The gradient at Au is less sure than the known error says. Those of linear gold(I) were 11 to 38% too small, and those of square-planar gold(III) up to 1.9 mm/s off, most of all where the measured one is near zero.", "At Ag1 and Ag2, a coarser mesh of k-points may change the gradient by up to a quarter, or by 0.04 × 10²¹ V/m² where it is small.", "At Ag1 the asymmetry comes out as 0.00. Only Vzz is given as a value, and it shows only that the gradient is near zero, since in a metal so small a one may be mostly the k-mesh's noise.", "The remaining notes are on the crystal's structure and ground state.", "Another structure of this formula, one from Alexandria in space group Cmmm, lies 11 meV per atom below the crystal."]}, "run_times": {"this_property": ["r²SCAN single point with electric field gradients (6 atoms, 3,920 k-points): 88 s on 4 vCPUs (Intel Xeon).", "r²SCAN single point with electric field gradients on a coarser k-mesh as a check (6 atoms, 1,936 k-points): 46 s on 4 vCPUs (Intel Xeon).", "r²SCAN single point (6 atoms, 864 k-points): 22 s on 4 vCPUs (Intel Xeon).", "Together these used 10 vCPU-minutes."]}}